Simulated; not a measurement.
{"formula": "TiIr4Zn3", "space_group": "I4/mmm", "property": "optical response and colour of a metal", "method": {"name": "r²SCAN", "program": "dft", "known_error": "In our tests on 21 metals, its reflectance near 633 nm missed the measured one by 4 percentage points in the median, but by 19 to 28 in copper, TiN and AuAl₂, and in an earlier test by 38 in VN."}, "notes": ["The spectrum is that of independent particles, without local fields or spin–orbit coupling. The free electrons' damping isn't calculated, but taken as 0.1 eV. The transitions between bands are smeared by 0.1 eV, and their lifetimes, which would smooth peaks and dips, are left out.", "A reflectance is a flat surface's at normal incidence, and the colour is that of its mirror reflection in daylight. They and ε are means over polarisations. The film is free-standing and has that mean ε, and the sunlight is AM1.5G. The sphere is far smaller than the wavelength, and a value for a range is a mean over photon energy.", "The lowest plasmon is taken as the first energy at which ε₁ rises through zero with an ε₂ under 2, or under 5 if that zero is sharp. The strongest peak of energy loss can lie far higher. Over 8 eV ε₁ often grazes zero, so the plasmon can be many eV wide, and another zero could have counted. Its energy hasn't been tested against measurement."], "structure": {"cell": {"a": 4.276, "c": 12.051}, "sites": [["Ti", "2a", 0, 0, 0], ["Ir", "8g", 0, 0.5, 0.1268], ["Zn", "2b", 0, 0, 0.5], ["Zn", "4e", 0, 0, 0.2513]], "relaxed_in": "r²SCAN", "starting_structure": "a calculated one from the Alexandria database"}, "values": {"unscreened_plasma_energy_of_free_electrons_eV": 5.56, "least_unscreened_plasma_energy_over_polarisations_eV": 5.41, "polarisation_of_plasmon_and_onset": "none, as they are those of the mean ε", "lowest_plasmon_eV": 20.01, "interband_onset_eV": null, "reflectance_percent": {"450 nm": 53, "550 nm": 51, "633 nm": 51, "650 nm": 51}, "permittivity_at_633_nm": {"ε1": 7.8, "ε2": 22}, "interband_ε2": {"0.5 eV": 29, "0.75 eV": 13, "1 eV": 11, "1.25 eV": 16, "1.5 eV": 20, "2 eV": 22, "3 eV": 22, "5 eV": 9.8}, "colour_CIELAB": {"L*": 77, "a*": 0, "b*": -2, "C*": 2}, "sunlight_absorbed_by_an_opaque_piece_percent": 44, "daylight_through_a_10_nm_film_percent": 20, "width_of_hyperbolic_range_eV": 0.0, "absorption_of_a_small_sphere_in_water_um2_per_um3": {"400 to 700 nm": 10, "700 to 1350 nm": 6.2}, "mean_interband_ε2_from_800_to_2500_nm": 16}, "ground_state": {"method": "r²SCAN", "program": "dft", "energy_above_hull_meV_per_atom": 31, "magnetic_order": "none"}, "notes_on_the_results": {"notes": ["The free electrons' plasma energy is 5.56 eV (5.6 across c and 5.4 along c). The mean ε₁ first rises through zero at 1.11 eV, but with an ε₂ of 15 that is too damped to count as a plasmon. The lowest zero that is sharp, or has little loss, is the plasmon at 20.01 eV.", "Up to 8 eV, the mean ε₂ of the transitions between bands has a local peak of 23 at 2.5 eV. It is already over 1 at 0.3 eV, the lowest energy that is looked at, so no onset is given. A clear window, in which it stays under 1 just above the plasmon, is looked for only where the plasmon lies under 5 eV.", "At 633 nm, depending on the polarisation, it reflects 49% across c and 56% along c, a contrast of 6 points by the unrounded values.", "Between 0.5 and 5 eV, a small sphere of it in water absorbs with its most prominent peak at 1.05 eV, where its cross-section for each volume is 7.7 μm² per μm³ and ε is −3.5 + 14i for the polarisation that absorbs most. By 5 eV that cross-section has risen further, to 55. The sphere's plasmon needs ε₁ near −3.5 and a small ε₂.", "From 7.08 eV to 7.52 eV, ε₁ is negative for one polarisation and positive for another, and that is the widest of several such stretches. But to count as hyperbolic it has to be larger in size than ε₂ in both, and no such range is 0.05 eV wide. Within that stretch it comes nearest at 7.40 eV, where ε is −0.97 + 5.2i across c and 0.36 + 5.3i along c."]}, "run_times": {"this_property": ["r²SCAN single point with independent-particle optics (8 atoms, 576 k-points, 119 bands, k·p interpolation between the k-points): 89 s on 4 vCPUs (AMD EPYC)."]}}